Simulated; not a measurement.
{"series": "Reduction of M(IV) with only water's ligands, at a net charge of +2, to M(II), with a proton for each electron", "what_changes": "the element M", "about": "These values are gathered from the members' own records, and the series may have further members that aren't given here. A pair of members is compared in the methods that have both. The methods disagree on it if two put it in opposite orders, each by more than any stated margin, and it's otherwise too close to tell if one is within that margin. Signs are counted likewise. A percentage is null where the mean size is within the margin. Agreement between methods doesn't show that they're right.", "quantities": [{"quantity": "standard potential against the hydrogen electrode, in V, with 12 outer waters", "methods_and_checks": ["Single points in def2-TZVPD and SMD water, with any CCSD(T) in a local approximation (DLPNO) and near its basis limit, on B3LYP-D4's structures and vibrations of the lowest forms that a learned potential proposed, at 25 °C. Any CCSD(T) has ωB97M-V's outer waters. All methods share their arrangements, which scatter by about 6 kJ/mol a solute, so small differences between members may be chance. Against 76 potentials that were measured, or follow from measured constants, ωB97M-V's values with 12 outer waters were 0.20 V off on average (34% of their mean size), with a mean error of +0.12. The other methods' average misses were: PBE0-D3(BJ) 0.19, r²SCAN-D4 0.31, CCSD(T) 0.08 (on 12). Between like-charged cases that differ only in the ion or the ligand, the 104 changes were off by 35% of their measured mean size, and 96% of the 83 of 0.2 V or more had the right sign. Within one oxidation state, the 46 changes were off by 14% of their measured mean size, and 100% of the 35 of 0.2 V or more had the right sign. The check of ωB97M-V, whose marks were 0.3 V, 50% and 85%, was passed."], "members": [{"member": "Pd", "note": "[Pd(OH)₂(H₂O)₄]²⁺ + 2 H⁺ + 2 e⁻ ⇌ [Pd(H₂O)₄]²⁺ + 2 H₂O. Its record lists a doubt.", "ωB97M-V": 1.72, "PBE0-D3(BJ)": 1.63, "r²SCAN-D4": 1.15, "CCSD(T)": 1.58}, {"member": "Sn", "note": "[Sn(OH)₂(H₂O)₄]²⁺ + 2 H⁺ + 2 e⁻ ⇌ [Sn(H₂O)₅]²⁺ + H₂O.", "ωB97M-V": 0.16, "PBE0-D3(BJ)": 0.21, "r²SCAN-D4": 0.04, "CCSD(T)": 0.08}, {"member": "Pt", "note": "[Pt(OH)₂(H₂O)₄]²⁺ + 2 H⁺ + 2 e⁻ ⇌ [Pt(H₂O)₄]²⁺ + 2 H₂O.", "ωB97M-V": 1.05, "PBE0-D3(BJ)": 1.02, "r²SCAN-D4": 0.72, "CCSD(T)": 1.01}], "agreement": {"margin": 0.05, "all methods": {"on_each_member's_sign": {"agree": 2, "disagree": 0, "too_close_to_tell": 1}, "on_each_pair's_order": {"agree": 3, "disagree": 0}}, "PBE0-D3(BJ) against ωB97M-V": {"on_each_member's_sign": {"agree": 3, "disagree": 0}, "on_each_pair's_order": {"agree": 3, "disagree": 0}, "mean_difference": -0.0233, "mean_absolute_difference_as_percent_of_the_mean_size": 5.8, "mean_absolute_difference_in_changes_between_members_as_percent_of_their_mean_size": 9.0}, "r²SCAN-D4 against ωB97M-V": {"on_each_member's_sign": {"agree": 2, "disagree": 0, "too_close_to_tell": 1}, "on_each_pair's_order": {"agree": 3, "disagree": 0}, "mean_difference": -0.34, "mean_absolute_difference_as_percent_of_the_mean_size": 34.8, "mean_absolute_difference_in_changes_between_members_as_percent_of_their_mean_size": 28.8}, "CCSD(T) against ωB97M-V": {"on_each_member's_sign": {"agree": 3, "disagree": 0}, "on_each_pair's_order": {"agree": 3, "disagree": 0}, "mean_difference": -0.0867, "mean_absolute_difference_as_percent_of_the_mean_size": 8.9, "mean_absolute_difference_in_changes_between_members_as_percent_of_their_mean_size": 6.4}}}, {"quantity": "standard potential against the hydrogen electrode, in V, with no outer waters", "methods_and_checks": ["Single points in def2-TZVPD and SMD water, with any CCSD(T) in a local approximation (DLPNO) and near its basis limit, on B3LYP-D4's structures and vibrations of the lowest forms that a learned potential proposed, at 25 °C. Each species' form was chosen by ωB97M-V, allowing for outer waters, and so needn't be its lowest without them, or in another method. Against 76 potentials that were measured, or follow from measured constants, ωB97M-V's values with no outer waters were 0.47 V off on average (83% of their mean size), with a mean error of +0.43. The other methods' average misses were: PBE0-D3(BJ) 0.36, r²SCAN-D4 0.27, LC-ωPBE-D3(BJ) 0.44, CCSD(T) 0.29 (on 12). Between like-charged cases that differ only in the ion or the ligand, the 104 changes were off by 29% of their measured mean size, and 99% of the 83 of 0.2 V or more had the right sign. Within one oxidation state, the 46 changes were off by 18% of their measured mean size, and 100% of the 35 of 0.2 V or more had the right sign. The check of ωB97M-V, whose marks were 0.3 V, 50% and 85%, was missed."], "members": [{"member": "Pd", "note": "[Pd(OH)₂(H₂O)₄]²⁺ + 2 H⁺ + 2 e⁻ ⇌ [Pd(H₂O)₄]²⁺ + 2 H₂O. Its record lists a doubt.", "ωB97M-V": 1.93, "PBE0-D3(BJ)": 1.81, "r²SCAN-D4": 1.33, "LC-ωPBE-D3(BJ)": 1.99, "CCSD(T)": 1.8}, {"member": "Sn", "note": "[Sn(OH)₂(H₂O)₄]²⁺ + 2 H⁺ + 2 e⁻ ⇌ [Sn(H₂O)₅]²⁺ + H₂O.", "ωB97M-V": 0.52, "PBE0-D3(BJ)": 0.58, "r²SCAN-D4": 0.42, "LC-ωPBE-D3(BJ)": 0.39, "CCSD(T)": 0.44}, {"member": "Pt", "note": "[Pt(OH)₂(H₂O)₄]²⁺ + 2 H⁺ + 2 e⁻ ⇌ [Pt(H₂O)₄]²⁺ + 2 H₂O.", "ωB97M-V": 1.27, "PBE0-D3(BJ)": 1.19, "r²SCAN-D4": 0.9, "LC-ωPBE-D3(BJ)": 1.25, "CCSD(T)": 1.23}], "agreement": {"margin": 0.05, "all methods": {"on_each_member's_sign": {"agree": 3, "disagree": 0}, "on_each_pair's_order": {"agree": 3, "disagree": 0}}, "PBE0-D3(BJ) against ωB97M-V": {"on_each_member's_sign": {"agree": 3, "disagree": 0}, "on_each_pair's_order": {"agree": 3, "disagree": 0}, "mean_difference": -0.0467, "mean_absolute_difference_as_percent_of_the_mean_size": 7.0, "mean_absolute_difference_in_changes_between_members_as_percent_of_their_mean_size": 12.8}, "r²SCAN-D4 against ωB97M-V": {"on_each_member's_sign": {"agree": 3, "disagree": 0}, "on_each_pair's_order": {"agree": 3, "disagree": 0}, "mean_difference": -0.357, "mean_absolute_difference_as_percent_of_the_mean_size": 28.8, "mean_absolute_difference_in_changes_between_members_as_percent_of_their_mean_size": 35.5}, "LC-ωPBE-D3(BJ) against ωB97M-V": {"on_each_member's_sign": {"agree": 3, "disagree": 0}, "on_each_pair's_order": {"agree": 3, "disagree": 0}, "mean_difference": -0.03, "mean_absolute_difference_as_percent_of_the_mean_size": 5.6, "mean_absolute_difference_in_changes_between_members_as_percent_of_their_mean_size": 13.5}, "CCSD(T) against ωB97M-V": {"on_each_member's_sign": {"agree": 3, "disagree": 0}, "on_each_pair's_order": {"agree": 3, "disagree": 0}, "mean_difference": -0.0833, "mean_absolute_difference_as_percent_of_the_mean_size": 6.7, "mean_absolute_difference_in_changes_between_members_as_percent_of_their_mean_size": 6.4}}}]}